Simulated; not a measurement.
{"formula": "Fe2Co5Ni", "space_group": "I4/mmm", "property": "optical response and colour of a metal", "method": {"name": "r²SCAN", "program": "dft", "known_error": "In our tests on 21 metals, its reflectance near 633 nm missed the measured one by 4 percentage points in the median, but by 19 to 28 in copper, TiN and AuAl₂, and in an earlier test by 38 in VN."}, "notes": ["The spectrum is that of independent particles, without local fields or spin–orbit coupling. The free electrons' damping isn't calculated, but taken as 0.1 eV. The transitions between bands are smeared by 0.1 eV, and their lifetimes, which would smooth peaks and dips, are left out.", "A reflectance is a flat surface's at normal incidence, and the colour is that of its mirror reflection in daylight. They and ε are means over polarisations. The film is free-standing and has that mean ε, and the sunlight is AM1.5G. The sphere is far smaller than the wavelength, and a value for a range is a mean over photon energy. The dip is the lowest clear local minimum from 390 to 750 nm, and its place is only rough.", "These are the figures of the magnetic order that is given, and can change much with that order. The plasma energy and colour can be far off if the moments are false.", "The lowest plasmon is taken as the first energy at which ε₁ rises through zero with an ε₂ under 2, or under 5 if that zero is sharp. The strongest peak of energy loss can lie far higher. Over 8 eV ε₁ often grazes zero, so the plasmon can be many eV wide, and another zero could have counted. Its energy hasn't been tested against measurement.", "The remaining notes are on the crystal's structure and ground state.", "r²SCAN puts the magnetic metals Cr, Fe and Co too low in energy beside many of their compounds, so one that has been made can seem unstable, most of all where that element is among its competing phases.", "r²SCAN can give a metal moments that are too large, or that the real one lacks, and can choose the wrong order."], "values": {"unscreened_plasma_energy_of_free_electrons_eV": 6.84, "polarisation_of_plasmon_and_onset": "none, as they are those of the mean ε", "lowest_plasmon_eV": 11.88, "interband_onset_eV": null, "reflectance_percent": {"450 nm": 55, "550 nm": 62, "633 nm": 64, "650 nm": 64}, "permittivity_at_633_nm": {"ε1": -8.7, "ε2": 23}, "dip_in_reflectance": {"wavelength_nm": 420, "reflectance_percent": 54}, "interband_ε2": {"0.5 eV": 52, "0.75 eV": 41, "1 eV": 28, "1.25 eV": 24, "1.5 eV": 26, "2 eV": 22, "3 eV": 16, "5 eV": 4.7}, "plasmonic_quality_−ε1/ε2_at_633_nm": 0.38, "colour_CIELAB": {"L*": 83, "a*": -1, "b*": 6, "C*": 6}, "sunlight_absorbed_by_an_opaque_piece_percent": 32, "daylight_through_a_10_nm_film_percent": 21, "width_of_hyperbolic_range_eV": 0.0, "absorption_of_a_small_sphere_in_water_um2_per_um3": {"400 to 700 nm": 14, "700 to 1350 nm": 4.3}, "mean_interband_ε2_from_800_to_2500_nm": 33}, "structure": {"cell": {"a": 4.98, "c": 7.103}, "sites": [["Fe", "4c", 0, 0.5, 0], ["Co", "2a", 0, 0, 0], ["Co", "8f", 0.25, 0.25, 0.25], ["Ni", "2b", 0, 0, 0.5]], "relaxed_in": "r²SCAN", "starting_structure": "a calculated one from the Alexandria database"}, "ground_state": {"method": "r²SCAN", "program": "dft", "energy_above_hull_meV_per_atom": 87, "magnetic_order": "ferromagnetic"}, "notes_on_the_results": {"notes": ["The free electrons' plasma energy is 6.84 eV (6.8 across c and 6.9 along c). With the transitions between bands, the lowest plasmon lies at 11.88 eV, where the mean ε₁ rises through zero and ε₂, with the free electrons' part, is 1.8.", "Up to 8 eV, the mean ε₂ of the transitions between bands has a local peak of 5.1 at 7.5 eV. It is already over 1 at 0.3 eV, the lowest energy that is looked at, so no onset is given. A clear window, in which it stays under 1 just above the plasmon, is looked for only where the plasmon lies under 5 eV.", "The absorption of a small sphere of it in water has no strong, clear peak between 0.5 and 5 eV, but rises to 109 μm² per μm³ by 5 eV. The sphere's plasmon needs ε₁ near −3.5 and a small ε₂."]}, "run_times": {"this_property": ["r²SCAN single point with independent-particle optics (8 atoms, 10×10×10 k-mesh, 147 bands, k·p interpolation between the k-points, spin-polarised): 5.8 min on 4 vCPUs (AMD EPYC)."]}}